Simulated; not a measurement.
{"formula": "BiSc(PO4)2", "space_group": "P-3m1", "property": "band gap", "method": {"name": "HSE06, without phonons or spin–orbit coupling, but for the values that name the coupling", "program": "dft", "known_error": "In our tests on 56 compounds of Tl, Pb or Bi, HSE06 without spin–orbit coupling missed the measured gap by 0.5 eV on average, and was usually too wide."}, "notes": ["The change that spin–orbit coupling makes to the gap is from HSE06 made self-consistent with it.", "In our tests on 16 gaps under 4 eV, HSE06 with the coupling was 0.2 eV narrower than measured on average, and it can be 1 eV narrower in an ionic crystal."], "values": {"band_gap_eV": 5.17, "gap_type": "indirect", "valence_top_at": "Γ", "conduction_bottom_at": "L", "least_direct_gap_eV": 5.24, "least_direct_gap_at": "L", "band_gap_with_spin_orbit_eV": 4.24, "gap_type_with_spin_orbit": "indirect, but nearly direct", "least_direct_gap_with_spin_orbit_eV": 4.25}, "structure": {"cell": {"a": 5.178, "c": 6.727}, "sites": [["Bi", "1a", 0, 0, 0], ["Sc", "1b", 0, 0, 0.5], ["P", "2d", "1/3", "2/3", 0.2148], ["O", "2d", "1/3", "2/3", 0.9895], ["O", "6i", 0.1716, 0.8284, 0.2932]], "relaxed_in": "r²SCAN", "starting_structure": "a calculated one from the Alexandria database"}, "ground_state": {"method": "r²SCAN", "program": "dft", "energy_above_hull_meV_per_atom": 93, "band_gap_eV": 4.08, "band_gap_with_spin_orbit_eV": 3.18, "magnetic_order": "none"}, "run_times": {"this_property": ["HSE06 single point with band energies, 2 runs (12 atoms, 36 k-points): 10 s (bands at 2 k-points) and 16 s (bands at 3 k-points) on 16 vCPUs.", "HSE06+SOC single point with band energies (12 atoms, 36 k-points, bands at 2 k-points): 68 s on 16 vCPUs (AMD EPYC).", "Together these used 25 vCPU-minutes."]}}